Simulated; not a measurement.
{"formula": "Sc2O3", "space_group": "Ia-3", "property": "core-level shift in X-ray photoemission", "of": {"line": "O 1s", "reference": "IrO₂, in space group 136"}, "method": {"name": "r²SCAN without spin–orbit coupling, with a core electron taken out of one atom in a supercell of 40 atoms, and the valence electrons relaxed (ΔSCF). Our own script subtracts the reference crystal's result", "program": "VASP 6.6.1, with our DFT code and pydefect 0.10.1 for a charged supercell's images", "known_error": "In our tests on 16 lines of oxides with a gap, 11 shifts were 0.4 to 1.5 eV above the measured ones, by 1.1 on average, and the others, which were Ti's and those of the narrow-gap Bi₂O₂Se, were up to 0.8 below them."}, "notes": ["The hole leaves the supercell charged. The screening part includes a correction of +0.63 eV for its periodic images, with the electrons' permittivity of 4.3 that our DFT code gives in r²SCAN.", "Counted from the valence band's top, as the known error's measurements of such crystals are too, a shift tells as much of that top as of the atom's charge. Counted from the Fermi level, as most spectra are, the line would lie higher by up to that top's real distance from the conduction band. The top is r²SCAN's, whose error differs between kinds of state, so a small shift between two crystals with unlike tops may be the functional's.", "A positive shift is a higher binding energy than the reference's. The initial-state part is from the level's depth in the ground state, and the screening part is positive where the hole is screened less well than in the reference. Satellites, vibrations and surfaces are left out.", "The level's depth is from the crystal's own cell, and the screening part from two runs of the supercell with the same settings, with the hole and without. There the hole's atom is a species of its own, and the others may have softer PAW files.", "The reference was calculated at its measured structure.", "The remaining notes are on the crystal's structure and ground state.", "The gap in r²SCAN is typically 20 to 30% too narrow, by our tests."], "caution": "The crystal's structure or ground state is in some doubt; see the notes after the results.", "values": {"binding_energy_from_the_valence_band_top_eV": 527.6, "binding_energy_shift_eV": -2.4, "initial_state_part_eV": -4.0, "screening_part_eV": 1.6, "counted_from": "the valence band's top", "reference_counted_from": "the Fermi level"}, "structure": {"cell": {"a": 9.836}, "sites": [["Sc", "8a", 0, 0, 0], ["Sc", "24d", 0.2859, 0, 0.25], ["O", "48e", 0.0955, 0.1415, 0.6312]], "relaxed_in": "r²SCAN", "starting_structure": "a measured one from the Crystallography Open Database"}, "ground_state": {"method": "r²SCAN", "program": "our DFT code", "energy_above_hull_meV_per_atom": 0, "magnetic_order": "none"}, "notes_on_the_results": {"notes": ["The remaining notes are on the crystal's structure and ground state.", "Only estimates put some other structures of this formula higher, so one may still be lower. They rest partly on a stored DFT result in ABINIT's r²SCAN, shifted by a fit to the scale of our DFT code's r²SCAN, and partly on a structure that a learned potential relaxed, and DFT didn't."]}, "run_times": {"this_property": ["Our DFT code, r²SCAN DFPT permittivity and Born charges with their ground state (40 atoms, 3×3×3 k-mesh, 3×3×3 k-mesh for the density and further k-points of its own for the field's response): 25 s on 16 vCPUs (AMD EPYC).", "pydefect, image-charge correction: 1 s on 4 vCPUs (AMD EPYC).", "Its runs, timed or not, include those on its reference."]}}